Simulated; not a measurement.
{"formula": "Au4Sn2Bi3", "space_group": "C2/m", "property": "Mössbauer parameters", "of": {"nucleus": "197Au"}, "method": {"name": "r²SCAN+rVV10", "program": "dft", "known_error": "Those of linear gold(I) were 11 to 38% too small, and those of square-planar gold(III) up to 1.9 mm/s off, most of all where the measured one is near zero."}, "notes": ["Spin–orbit coupling is left out, which can move the gradients at and beside Au, Sn and Bi. In our tests it moved some heavy elements' by next to nothing, and Bi's in Bi₂Se₃ by over half.", "Where the asymmetry is near 1, the signs and Vzz's axis say little.", "The line was fitted to shifts from −1.47 to +2.45 mm/s, so one outside that range may be further off."], "values": {"sites": {"Au1": {"isomer_shift_mm_per_s": null, "quadrupole_splitting_mm_per_s": 1.06, "Vzz_1e21_V_per_m2": 9.61, "asymmetry": 0.52, "Vzz_axis": "at 75° to its shortest bond (to Sn)"}, "Au2": {"isomer_shift_mm_per_s": null, "quadrupole_splitting_mm_per_s": -0.98, "Vzz_1e21_V_per_m2": -8.35, "asymmetry": 0.83, "Vzz_axis": "towards a neighbouring Bi"}}}, "structure": {"cell": {"a": 13.09, "b": 4.217, "c": 8.85, "beta": 114.68}, "sites": [["Au", "4i", 0.0225, 0, 0.6734], ["Au", "4i", 0.3256, 0, 0.873], ["Sn", "4i", 0.3283, 0, 0.1885], ["Bi", "2a", 0, 0, 0], ["Bi", "4i", 0.3605, 0, 0.5744]], "relaxed_in": "r²SCAN+rVV10", "starting_structure": "a calculated one from the Alexandria database"}, "ground_state": {"method": "r²SCAN+rVV10", "program": "dft", "energy_above_hull_meV_per_atom": 46, "magnetic_order": "none"}, "notes_on_the_results": {"notes": ["The parameters are for atoms at rest. Velocities are for the γ ray of 77.3 keV. The splitting has the sign of eQVzz, for the ground level's tabulated quadrupole moment Q of +547 mb (Stone, IAEA, INDC(NDS)-0833, 2021). A site's number counts its element's sites in the structure's order.", "At Au1 the isomer shift comes out as +3.66 mm/s.", "At Au2 the isomer shift comes out as +4.28 mm/s.", "By Löwdin's projections in the DFT code, Au1's d orbitals hold 9.65 electrons, and dxy + dx²−y² − (dxz + dyz)/2 − dz² is −0.05, with z along the axis of Vzz; Au2's d orbitals hold 9.63 electrons, and dxy + dx²−y² − (dxz + dyz)/2 − dz² is +0.02, with z along the axis of Vzz. These counts move charge from anions to cations, so they compare only between sites with like neighbours, and to about 0.03 electron. A positive imbalance makes Vzz more positive, but uneven p orbitals, which aren't counted, often outweigh it.", "The isomer shift is against a source in Pt, from the density at the nucleus by a straight line that is fitted to the measured shifts of 12 sites. It misses those by nearly a fifth of their range, so the shift isn't given as a value."]}, "run_times": {"this_property": ["r²SCAN+rVV10 single point with electric field gradients (9 atoms, 1,920 k-points): 84 s on 16 vCPUs (Intel Xeon).", "r²SCAN+rVV10 single point with electric field gradients on a coarser k-mesh as a check (9 atoms, 864 k-points): 74 s on 4 vCPUs (Intel Xeon).", "r²SCAN+rVV10 single point (9 atoms, 432 k-points): 21 s on 16 vCPUs (AMD EPYC).", "Together these used 33 vCPU-minutes."]}}